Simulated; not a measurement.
{"material": "A free film of monoclinic (P2₁/c) HfO2 with (-111) faces, 5 layers of cations thick, at its crystal's own lattice, with 4 × (H2O taken up) on each face of the cell", "series": ["A free film of monoclinic (P2₁/c) HfO2 with (-111) faces, 5 layers of cations thick, at its crystal's own lattice, with both faces ended alike. What changes is the ending.", "A free film of monoclinic (P2₁/c) HfO2 with (-111) faces, 5 layers of cations thick, at its crystal's own lattice, with n × (H2O taken up) on each face of the cell. What changes is the number n.", "A free film of a compound in the phase monoclinic (P2₁/c) with (-111) faces, 5 layers of cations thick, at its crystal's own lattice, with 4 × (H2O taken up) on each face of the cell. What changes is the compound.", "A free film of monoclinic (P2₁/c) HfO2 with (-111) faces, at its crystal's own lattice, with 4 × (H2O taken up) on each face of the cell. What changes is the thickness.", "A free film of HfO2 with faces that come from the fluorite cube's {111}, 5 layers of cations thick, at its crystal's own lattice, with 4 × (H2O taken up) on each face of the cell. What changes is the phase and its face."], "method": "Plane-wave PAW DFT in VASP 6.6.1, with static nuclei and a 600 eV cutoff, on a neutral periodic film of Hf20O48H16 with 14 Å of vacuum and a dipole correction. It was cut from the crystal's r²SCAN+rVV10 structure (indexed on a cell of 5.087, 5.183 and 5.249 Å at 90.0°, 99.3° and 90.0°), with a face of 6.693 × 7.262 Å at 63.7°. Energies are on a 1×2 k-mesh that is shifted off Γ. Levels are on a 2×2 one with Γ, which can miss a band's edge, and so are HSE06's energies, as differences from r²SCAN+rVV10's. One-shot HSE06 is HSE06's energy and levels on r²SCAN+rVV10's orbitals, without self-consistency. There is no vibrational energy, substrate or electrode. The learned potential PET-MAD, with an electrostatic term of ours, relaxed 949 arrangements of a face on 1 cut of the crystal, with the inside held, and then 48 whole films. It also relaxed 3 starts made from the forms that like films take at another thickness or strain, in a smaller cell or in a like compound. With steps from PET-MAD, r²SCAN+rVV10 relaxed 4 structures, and this is the lowest that keeps the phase. The others ended +0.00, +0.03 and +0.03 eV from it. No larger cell was searched, and no other phase unless this film or a like one fell into it. Every atom was free, with no symmetry. The other functionals' values are single points on that structure and on its crystal's. By our own marks, a film keeps its phase if at most a twentieth of its middle layers' bonds break, as few are new, and as vectors they lie within 0.42 Å of the crystal's on average. A bond that moves by over 1.2 Å counts as broken.", "known_errors": ["r²SCAN+rVV10's adsorption energies of water, with no vibrations, against 10 heats measured on oxides' powders: 39% off on average (our mark is 25%), and 10 are too large in size; the changes between them are 59% off (mark 50%), and 26 of 33 go the right way. This missed our marks.", "r²SCAN+rVV10's adsorption energies of water and ammonia, with no vibrations, against 6 from thermal desorption off single faces of TiO2 and MgO: 24% off on average (our mark is 25%), and 5 are too large in size; the changes between them are 40% off (mark 50%), and 6 of 6 go the right way. This met our marks.", "r²SCAN+rVV10's surface energies with water, against 7 measured on powders: 62% off on average (our mark is 25%), and 0 are too large in size; the changes between them are 92% off (mark 50%), and 13 of 17 go the right way. This missed our marks.", "The crystals' ionisation energies in HSE06, one-shot or self-consistent, against 9 from photoemission on oxides and GaN: 7% off on average (our mark is 10%), and 3 are too large in size; the changes between them are 71% off (mark 50%), and 24 of 27 go the right way. This missed our marks.", "A search with twice the effort, from another seed, found a lower form, by over 0.02 J/m², in 3 of 34 films with an ending or moved ions that keep their phase. The largest gain was 0.09 J/m², or 8% of their mean surface energy.", "The records give the forms so found, but a film with no such start may have missed as much.", "With hydrogen on the faces, the levels depend on which of several nearly tied arrangements is lowest. In 33 of our first 94 watered films with several forms, those within 0.1 eV of each other differed by over 0.5 eV in the vacuum's step, and by up to 1.9 eV, or 30% of an ionisation energy.", "In PBEsol, Quantum ESPRESSO's energies for each area differ from VASP's by 1.1% on average, in 82 of our bare films.", "On average over the 348 of our bare HfO2 films that had both, one-shot HSE06 differs from self-consistent HSE06 by 0.3% in the energy for each area, +0.05 eV (+0.6%) in the ionisation energy and +0.13 eV (+2.5%) in the gap.", "Another code, our DFT code, with its own PAW files, puts the polar, antipolar and tetragonal crystals' r²SCAN+rVV10 energies over the monoclinic's within 2.1 meV per cation of VASP's, and within 3.5%."], "doubts": ["Some of these results are doubtful; see the notes after them."], "thickness_at_the_crystal's_density_nm": 1.57, "r²SCAN+rVV10_phase": "Of the 50 bonds that its middle has as cut, it has broken 0, and it has made 0 new. As vectors they lie 0.02 Å from the crystal's. The coordination there is 6.8. So it keeps its phase.", "energies": {"about": "The film's energy over that of its crystal and the gases, for the area of its two faces, so it's their mean. The cell takes up 8 H2O, as free molecules at 0 K.", "surface_energy_J_per_m2": {"r²SCAN+rVV10": -0.395, "r²SCAN": -0.425, "PBEsol": -0.519, "LDA": -0.842, "one-shot HSE06": -0.303}, "the_compound's_usual_phase": "monoclinic (P2₁/c)", "the_film's_energy_over_that_phase's_crystal_and_the_gases_meV_per_cation": {"r²SCAN+rVV10": -107.4, "r²SCAN": -115.5, "PBEsol": -141.1, "LDA": -229.0, "one-shot HSE06": -82.3}, "coverage": "9.18 × (H2O taken up) per nm²", "energy_of_the_change_from_the_bare_film_eV": {"for": "each (H2O taken up)", "r²SCAN+rVV10": -1.291, "r²SCAN": -1.147, "PBEsol": -1.154, "LDA": -1.522, "one-shot HSE06": -0.974, "methods_agree_on_the_sign": "yes"}}, "r²SCAN+rVV10_stress": {"about": "The film's stress beyond its crystal's, as the mean of its two faces. It's positive where a face would shrink, and x is along the cell's first axis.", "surface_stress_N_per_m": {"xx": 1.19, "yy": 1.57, "xy": 0.04}}, "levels_eV": {"the_top's_vacuum_over_the_bottom's": {"r²SCAN+rVV10": -0.06, "r²SCAN": -0.06, "PBEsol": -0.06, "LDA": -0.06}, "about_the_edges": "Against the vacuum beside each face. The film's own edges are its last filled and first empty levels, wherever in the film they lie. The crystal's edges are those of the bulk, placed by the mean potential at the middle layers' cations, so they leave out surface states and confinement.", "the_film's_own_edges": {"r²SCAN+rVV10": {"top": {"ionisation_energy": 5.44, "electron_affinity": 0.77}, "bottom": {"ionisation_energy": 5.5, "electron_affinity": 0.84}, "gap": 4.67}, "one-shot HSE06": {"top": {"ionisation_energy": 6.17, "electron_affinity": 0.6}, "bottom": {"ionisation_energy": 6.24, "electron_affinity": 0.67}, "gap": 5.57}}, "the_crystal's_edges": {"r²SCAN+rVV10": {"top": {"ionisation_energy": 5.42, "electron_affinity": 0.86}, "bottom": {"ionisation_energy": 5.48, "electron_affinity": 0.92}, "gap": 4.56}, "one-shot HSE06": {"top": {"ionisation_energy": 6.15, "electron_affinity": 0.4}, "bottom": {"ionisation_energy": 6.21, "electron_affinity": 0.46}, "gap": 5.75}}, "change_in_the_crystal's_ionisation_energy_from_the_bare_film_as_the_faces'_mean": {"r²SCAN+rVV10": -1.83, "one-shot HSE06": -1.84, "methods_agree_on_the_sign": "yes"}}, "r²SCAN+rVV10_structure": {"about": "Coordinations are Hoppe's effective ones, with their weighted bond lengths. An anion's charge is Bader's, with its hydrogens'. A face's anions are those down to 1.2 Å under its outer layer of cations.", "space_group_within_0.05_A": "P1", "its_cut_leaves_two_like_faces": true, "the_crystal": {"coordination": 6.8, "bond_A": 2.125, "bader_charge_e": 2.65, "anions": ["4 O on 3 cations at 2.08 Å, -1.30 e", "4 O on 4 cations at 2.19 Å, -1.35 e"]}, "layers_of_cations_from_the_top": {"coordination": [6.7, 6.8, 6.8, 6.8, 6.7], "bond_A": [2.132, 2.124, 2.124, 2.125, 2.134], "bader_charge_e": [2.66, 2.65, 2.66, 2.66, 2.66]}, "spacings_between_them_A": [3.133, 3.14, 3.138, 3.128], "their_changes_from_the_crystal's_percent": [-0.1, 0.2, 0.1, -0.2], "each_face's_anions_and_any_foreign_ones_inside": {"top": ["4 O on 3 cations at 2.11 Å, -1.32 e", "2 O on 4 cations at 2.18 Å, -1.35 e", "1 OH on 1 cation at 2.15 Å, -0.68 e", "1 OH on 2 cations at 2.18 Å, -0.69 e", "1 OH2 on 0 cations, -0.02 e", "2 OH2 on 1 cation at 2.33 Å, +0.00 e"], "bottom": ["4 O on 3 cations at 2.12 Å, -1.32 e", "2 O on 4 cations at 2.17 Å, -1.35 e", "1 OH on 1 cation at 2.15 Å, -0.69 e", "1 OH on 2 cations at 2.16 Å, -0.69 e", "1 OH2 on 0 cations, -0.01 e", "2 OH2 on 1 cation at 2.31 Å, +0.01 e"]}, "cell_A": [[6.693, 0.0, 0.0], [3.221, 6.509, 0.0], [0.0, 0.0, 34.8]], "fractional_positions": {"H": "0.7739 0.5259 0.7996; 0.9589 0.6703 0.7620; 0.6557 0.6380 0.7613; 0.2985 0.2304 0.7552; 0.4500 0.9939 0.7518; 0.3192 0.7641 0.7484; 0.9364 0.8813 0.7459; 0.7881 0.3036 0.7390; 0.9499 0.5796 0.2625; 0.7967 0.9815 0.2580; 0.5384 0.0967 0.2547; 0.2684 0.9789 0.2509; 0.4444 0.5860 0.2502; 0.1886 0.2786 0.2378; 0.2298 0.5807 0.2322; 0.0507 0.3886 0.2004", "O": "0.8042 0.5380 0.7729; 0.4548 0.1321 0.7539; 0.0413 0.7365 0.7487; 0.4421 0.7900 0.7398; 0.8068 0.2006 0.7198; 0.1529 0.3431 0.7033; 0.7130 0.8662 0.6953; 0.4029 0.5104 0.6895; 0.1269 0.8864 0.6780; 0.8013 0.5269 0.6618; 0.3588 0.0599 0.6556; 0.7179 0.1823 0.6466; 0.0985 0.5910 0.6266; 0.4576 0.7091 0.6162; 0.0171 0.2326 0.6096; 0.6989 0.8806 0.5969; 0.4215 0.2570 0.5851; 0.1041 0.9032 0.5724; 0.6630 0.4284 0.5663; 0.0211 0.5507 0.5556; 0.4047 0.9525 0.5363; 0.7609 0.0770 0.5258; 0.3204 0.6018 0.5196; 0.0025 0.2490 0.5074; 0.7255 0.6240 0.4943; 0.4085 0.2711 0.4821; 0.9674 0.7957 0.4760; 0.3224 0.9220 0.4655; 0.7094 0.3190 0.4461; 0.0661 0.4432 0.4355; 0.6244 0.9693 0.4294; 0.3078 0.6159 0.4176; 0.0294 0.9907 0.4043; 0.7127 0.6385 0.3925; 0.2701 0.1635 0.3857; 0.6281 0.2865 0.3746; 0.0181 0.6797 0.3559; 0.3708 0.8101 0.3465; 0.9297 0.3412 0.3395; 0.6062 0.9845 0.3275; 0.3300 0.3572 0.3111; 0.0224 0.0003 0.3054; 0.5776 0.5308 0.2980; 0.9189 0.6779 0.2833; 0.3089 0.0787 0.2623; 0.6756 0.1199 0.2559; 0.2847 0.6694 0.2455; 0.1129 0.4144 0.2235", "Hf": "0.5143 0.1970 0.6916; 0.0403 0.6455 0.6834; 0.4831 0.7498 0.6787; 0.0058 0.1970 0.6708; 0.8185 0.5695 0.6010; 0.3447 0.0162 0.5933; 0.7756 0.1206 0.5891; 0.3019 0.5683 0.5811; 0.1219 0.9376 0.5109; 0.6480 0.3846 0.5033; 0.0808 0.4877 0.4984; 0.6059 0.9358 0.4909; 0.4275 0.3042 0.4204; 0.9532 0.7513 0.4132; 0.3842 0.8561 0.4086; 0.9104 0.3022 0.4007; 0.7242 0.6737 0.3315; 0.2501 0.1201 0.3230; 0.6932 0.2233 0.3175; 0.2144 0.6734 0.3112"}}, "notes_on_the_results": {"doubts": ["Some of its molecules are on no cation, and can turn at little cost, so its levels and the vacuum's step are those of just one of many nearly tied arrangements."]}, "run_times": ["a crystal's r²SCAN+rVV10 relaxation in VASP, with steps from PET-MAD (12 atoms): 473 s on 16 vCPUs (AMD EPYC).", "a search of the faces with the learned potential PET-MAD, 5 runs (60 to 84 atoms): 224 to 1,165 s each on 16 vCPUs (AMD EPYC, Intel Xeon).", "a film's r²SCAN+rVV10 relaxation in VASP, with steps from PET-MAD, 5 runs (60 to 84 atoms): 813 to 1,711 s each on 16 vCPUs (AMD EPYC).", "relaxations with the learned potential PET-MAD, 3 runs (60 to 84 atoms): 39 to 57 s each on 8 vCPUs (AMD EPYC, Intel Xeon).", "a film's single points in VASP, in r²SCAN+rVV10, r²SCAN, PBEsol and the LDA, with Bader's charges by critic2, 2 runs (60 to 84 atoms): 738 to 1,589 s each on 16 vCPUs (AMD EPYC).", "a film's one-shot HSE06 single point in VASP, after one in r²SCAN+rVV10 (84 atoms): 1,018 s on 32 vCPUs (AMD EPYC).", "a crystal's single points in VASP, in r²SCAN+rVV10, r²SCAN, PBEsol and the LDA, with Bader's charges by critic2 (12 atoms): 213 s on 8 vCPUs (AMD EPYC).", "a crystal's one-shot HSE06 single point in VASP, after one in r²SCAN+rVV10, 2 runs (12 atoms): 135 to 283 s each on 8 vCPUs (AMD EPYC).", "a crystal's single points in VASP, in r²SCAN+rVV10, r²SCAN, PBEsol and the LDA, with Bader's charges by critic2 (12 atoms): 176 s on 16 vCPUs (AMD EPYC).", "a film's one-shot HSE06 single point in VASP, after one in r²SCAN+rVV10 (60 atoms): 966 s on 16 vCPUs (AMD EPYC).", "a molecule's r²SCAN+rVV10 relaxation in VASP, and its single points in the other functionals (3 atoms): 457 s on 16 vCPUs (AMD EPYC)."]}